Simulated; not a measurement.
{"formula": "CaTcF6", "space_group": "R-3", "property": "band gap", "method": {"name": "HSE06, without phonons or spin–orbit coupling", "program": "dft", "known_error": "In our one test on a magnet of a 4d or 5d metal HSE06's gap was about 2 eV wider than the measured one, and in 44 magnetic insulators of 3d metals it missed by 0.7 eV on average."}, "notes": ["Whether the gap is direct is judged in the zone of the magnetic cell, which is twice as large as the crystal's primitive cell and folds its bands.", "Excitations within a partly filled d shell can absorb light far below this gap.", "The remaining notes are on the crystal's structure and ground state.", "r²SCAN can choose the wrong magnetic order, or give one to a crystal that really has none."], "values": {"band_gap_eV": 4.54, "gap_type": "direct", "least_direct_gap_eV": 4.54}, "structure": {"cell": {"a": 5.49, "c": 14.711}, "sites": [["Ca", "3a", 0, 0, 0], ["Tc", "3b", 0, 0, 0.5], ["F", "18f", 0.0279, 0.4018, 0.2434]], "relaxed_in": "r²SCAN", "starting_structure": "a guess, made by putting other elements into another crystal's structure, and relaxing or resizing it with learned potentials"}, "ground_state": {"method": "r²SCAN", "program": "dft", "energy_above_hull_meV_per_atom": 0, "band_gap_eV": 2.9, "magnetic_order": "antiferromagnetic"}, "run_times": {"this_property": ["HSE06 single point (16 atoms, 32 k-points, spin-polarised): 20 s on 16 vCPUs (Intel Xeon)."]}}